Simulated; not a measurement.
{"formula": "Cs3Bi2Br9", "space_group": "P-3m1", "property": "relaxed structure and ground state", "method": {"name": "vdW-DF2", "program": "VASP 6.6.1", "in_general": "The crystal is relaxed with density functional theory in VASP, a plane-wave PAW code, using vdW-DF2, a nonlocal van der Waals functional, with spin. DFT starts from a learned potential's guess (PET-MAD or PET-OMat) where that lies near the starting structure, and from the starting structure too where the guess goes far. A few collinear magnetic orders are tried wherever a moment survives, and the relaxation keeps the starting symmetry unless such an order lowers it. All this is at 0 K, for perfectly ordered crystals, without zero-point energy, spin–orbit coupling or a Hubbard U. VASP gives the energies, forces and stresses, and our own optimiser moves the atoms and the cell, with the stress corrected for the finite cutoff.", "caveats": ["Spin–orbit coupling, which is left out, may narrow this gap. In our tests on 266 insulators with bismuth, pooled over methods from PBE and r²SCAN to hybrids and G₀W₀, it took 0.45 eV off the gap in the median, and up to 1.7."]}, "structure": {"cell": {"a": 8.167, "c": 10.138}, "sites": [["Cs", "1a", 0, 0, 0], ["Cs", "2d", "1/3", "2/3", 0.3341], ["Bi", "2d", "1/3", "2/3", 0.8051], ["Br", "3e", 0.5, 0, 0], ["Br", "6i", 0.1637, 0.8363, 0.6591]], "relaxed_in": "vdW-DF2", "starting_structure": "a measured one from the Crystallography Open Database", "before_relaxation": {"space_group": "P-3m1", "cell": {"a": 7.972, "c": 9.867}, "sites": [["Cs", "1a", 0, 0, 0], ["Cs", "2d", "1/3", "2/3", 0.3331], ["Bi", "2d", "1/3", "2/3", 0.8082], ["Br", "3e", 0.5, 0, 0], ["Br", "6i", 0.1676, 0.8324, 0.6606]]}}, "values": {"volume_Å3_per_atom": 41.83, "density_g_per_cm3": 4.36, "formation_energy_eV_per_atom": -1.325, "band_gap_eV": 2.38, "least_direct_gap_eV": 2.4, "magnetic_order": "none"}, "measured": ["Measured at an unlisted temperature: a = 7.972 Å and c = 9.867 Å (Lazarini, Acta Crystallographica B 33, 2961, 1977; COD 2106376). The relaxed volume is 7.8% larger. In the measured cell, the relaxed fractional coordinates put every atom within 0.06 Å of its measured place."], "notes_on_the_results": {"notes": ["Relaxed Cs₃Bi₂Br₉: space group P-3m1, 14 atoms in the primitive cell, 41.83 Å³ per atom, 4.36 g/cm³", "Neighbours: Cs1 has 12 Br (6 at 4.08 and 6 at 4.16 Å) [CsBr₁₂ cuboctahedron]. Cs2 has 12 Br (9 at 4.08 and 3 at 4.13 Å) [CsBr₁₂ cuboctahedron]. Bi has 6 Br (3 at 2.82 and 3 at 3.08 Å) [BiBr₆ octahedron, angles 83 to 95°]. Br1 has 2 Bi at 3.08 Å (180° apart) and 4 Cs (2 at 4.08 and 2 at 4.13 Å). Br2 has 1 Bi at 2.82 Å and 4 Cs (3 at 4.08 and 1 at 4.16 Å).", "Formation energy: −1.325 eV per atom, from bcc Cs (space group Im-3m), rhombohedral Bi (space group R-3m) and solid Br₂ (space group Cmce).", "Magnetism: no moments survive from a start with parallel spins.", "Band gap (vdW-DF2): 2.38 eV, indirect, from a point near k = (0.13, 0.07, 0) to Γ. At their nearest, the two edges' k-points lie 0.16 Å⁻¹ apart. The least direct gap is 2.40 eV, at Γ. Spin–orbit coupling, which is left out, may narrow this gap. In our tests on 266 insulators with bismuth, pooled over methods from PBE and r²SCAN to hybrids and G₀W₀, it took 0.45 eV off the gap in the median, and up to 1.7. Here k is in the reciprocal axes of the conventional cell."]}, "run_times": {"this_calculation": ["VASP, vdW-DF2 single point (14 atoms, 18 k-points, spin-polarised, light settings): 2.2 min on 16 vCPUs (AMD EPYC).", "The learned potential PET-OMat, finite-difference Hessian to precondition DFT's relaxation, 2 runs (14 atoms): 7 to 8 s each on 4 vCPUs (Intel Xeon).", "VASP, vdW-DF2 relaxation, 2 runs (14 atoms): 3.6 min (36 k-points, 3 steps) and 6.4 min (18 k-points, 5 steps) on 16 vCPUs (Intel Xeon).", "VASP, vdW-DF2 single point with band energies (14 atoms, 18 k-points, bands at 55 k-points): 5.3 min on 16 vCPUs (AMD EPYC).", "Together these used 4.7 vCPU-hours."]}}